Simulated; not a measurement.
{"formula": "Dy2Ni12P7", "space_group": "P-6", "property": "optical response and colour of a metal", "method": {"name": "r²SCAN", "program": "our DFT code", "known_error": "In our tests on 21 metals, its reflectance near 633 nm missed the measured one by 4 percentage points in the median, but by 19 to 28 in copper, TiN and AuAl₂, and in an earlier test by 38 in VN."}, "notes": ["The spectrum is that of independent particles, without local fields or spin–orbit coupling. The free electrons' damping isn't calculated, but taken as 0.1 eV. The transitions between bands are smeared by 0.1 eV, and their lifetimes, which would smooth peaks and dips, are left out.", "A reflectance is a flat surface's at normal incidence, and the colour is that of its mirror reflection in daylight. They and ε are means over polarisations. The film is free-standing and has that mean ε, and the sunlight is AM1.5G. The sphere is far smaller than the wavelength, and a value for a range is a mean over photon energy.", "The 4f electrons of Dy are held in the core, so every transition from or to them is missing.", "The lowest plasmon is taken as the first energy at which ε₁ rises through zero with an ε₂ under 2, or under 5 if that zero is sharp. The strongest peak of energy loss can lie far higher. Over 8 eV ε₁ often grazes zero, so the plasmon can be many eV wide, and another zero could have counted. Its energy hasn't been tested against measurement.", "The remaining notes are on the crystal's structure and ground state.", "Dy is calculated as trivalent, with its 4f electrons held in the core, so their moment and levels are left out. Its PAW file is pslibrary's, regenerated with an added f projector that was set by agreement with VASP."], "structure": {"cell": {"a": 8.97, "c": 3.666}, "sites": [["Dy", "1a", 0, 0, 0], ["Dy", "1d", "1/3", "2/3", 0.5], ["Ni", "3j", 0.0999, 0.3947, 0], ["Ni", "3j", 0.3927, 0.2108, 0], ["Ni", "3k", 0.0477, 0.764, 0.5], ["Ni", "3k", 0.5462, 0.1192, 0.5], ["P", "1e", "2/3", "1/3", 0], ["P", "3j", 0.0738, 0.6293, 0], ["P", "3k", 0.2629, 0.0385, 0.5]], "relaxed_in": "r²SCAN", "starting_structure": "a calculated one from the Materials Project"}, "values": {"unscreened_plasma_energy_of_free_electrons_eV": 1.92, "least_unscreened_plasma_energy_over_polarisations_eV": 1.22, "polarisation_of_plasmon_and_onset": "along c", "lowest_plasmon_eV": 19.85, "interband_onset_eV": null, "reflectance_percent": {"450 nm": 40, "550 nm": 46, "633 nm": 49, "650 nm": 49}, "permittivity_at_633_nm": {"ε1": -0.06, "ε2": 15}, "interband_ε2": {"0.5 eV": 92, "0.75 eV": 48, "1 eV": 41, "1.25 eV": 29, "1.5 eV": 20, "2 eV": 14, "3 eV": 11, "5 eV": 7.0}, "plasmonic_quality_−ε1/ε2_at_633_nm": 0.0, "colour_CIELAB": {"L*": 73, "a*": 1, "b*": 6, "C*": 6}, "sunlight_absorbed_by_an_opaque_piece_percent": 46, "daylight_through_a_10_nm_film_percent": 33, "width_of_hyperbolic_range_eV": 0.0, "absorption_of_a_small_sphere_in_water_um2_per_um3": {"400 to 700 nm": 18, "700 to 1350 nm": 6.3}, "mean_interband_ε2_from_800_to_2500_nm": 42}, "ground_state": {"method": "r²SCAN", "program": "our DFT code", "energy_above_hull_meV_per_atom": 0, "magnetic_order_without_4f_moments": "none"}, "notes_on_the_results": {"notes": ["The free electrons' plasma energy is 1.92 eV (1.2 across c and 2.8 along c). The plasmon is given for light polarised along c, where the crystal conducts best. That polarisation's ε₁ first rises through zero at 1.73 eV, but with an ε₂ of 13 that is too damped to count as a plasmon. The lowest zero that is sharp, or has little loss, is the plasmon at 19.85 eV.", "Up to 8 eV, the mean ε₂ of the transitions between bands has a local peak of 8.4 at 6.0 eV. For light polarised along c, the ε₂ of the transitions between bands is already over 1 at 0.3 eV, the lowest energy that is looked at, so no onset is given. A clear window, in which it stays under 1 just above the plasmon, is looked for only where the plasmon lies under 5 eV.", "At 633 nm, by axis, ε is −1.8 + 15i across c and 3.5 + 13i along c. Depending on the polarisation, it reflects 52% across c and 43% along c, a contrast of 9 points.", "The absorption of a small sphere of it in water has no strong, clear peak between 0.5 and 5 eV, but rises to 50 μm² per μm³ by 5 eV. The sphere's plasmon needs ε₁ near −3.5 and a small ε₂.", "From 1.73 eV to 2.36 eV, ε₁ is negative for one polarisation and positive for another, and that is the widest of several such stretches. But to count as hyperbolic it has to be larger in size than ε₂ in both, and no such range is 0.05 eV wide. Within that stretch it comes nearest at 1.85 eV, where ε is −3.2 + 16i across c and 2.4 + 12i along c."]}, "run_times": {"this_property": ["Our DFT code, r²SCAN single point with independent-particle optics (21 atoms, 300 k-points, 291 bands, k·p interpolation between the k-points): 1.7 min on 16 vCPUs (AMD EPYC)."]}}